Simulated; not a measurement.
{"formula": "Ti3FeRh2Al3", "space_group": "P-62m", "property": "orbital make-up of the electronic states", "method": {"name": "r²SCAN, with Löwdin's projections of the states", "program": "our DFT code", "known_error": "In our tests on 61 crystals, our DFT code and VASP agreed within 0.05 eV on a centre and 1 point on a share nine times in ten, but another choice of orbitals often changes a share by 10 to 60% of itself, and typically moves a centre by 0.1 eV, or by 0.3 for an early metal's d and 0.7 for a metal's p."}, "notes": ["Our DFT code projects the states on free atoms' orbitals, made orthogonal by Löwdin's method, and our own script averages over energy, so counts and shares are approximate.", "A shell's centre is the mean energy of the middle 80% of its filled states, over all its element's atoms, and its marks are the means around their 10% and 90% points. Its count includes its share of the bonds, so a formally empty shell has one too.", "Energies are from the Fermi level, and states are counted down to −12 eV, or −17 for Ti 3d and Al 3p. A shell may have gaps between its marks, so its centre is a mean and needn't be a level. Weight in a distant band can pull a mark far out, and the centre too.", "Densities of states are of both spins, and are converged to about 5%, except beside narrow peaks and in dips. Those at the Fermi level are averaged over about 0.1 eV, so beside a steep edge they take in its tail.", "The rest of the states lies in shells that aren't named, such as most elements' outer s, or in no orbital, as between the atoms. Most metals' empty p shells aren't projected on, so their neighbours' counts and shares take in part of that weight.", "The remaining notes are on the crystal's structure and ground state.", "r²SCAN puts the magnetic metals Cr, Fe and Co too low in energy beside many of their compounds, so one that has been made can seem unstable, most of all where that element is among its competing phases.", "r²SCAN can give a metal moments that are too large, or that the real one lacks, and can choose the wrong order."], "caution": "The crystal's structure or ground state is in some doubt; see the notes after the results.", "values": {"filled_shells": {"Ti 3d": {"electrons_per_atom": 2.9, "centre_eV": -2.31, "lower_mark_eV": -4.6, "upper_mark_eV": -0.5}, "Fe 3d": {"electrons_per_atom": 6.9, "centre_eV": -2.37, "lower_mark_eV": -3.6, "upper_mark_eV": -1.4}, "Rh 4d": {"electrons_per_atom": 8.4, "centre_eV": -3.19, "lower_mark_eV": -4.9, "upper_mark_eV": -1.6}, "Al 3p": {"electrons_per_atom": 2.4, "centre_eV": -3.44, "lower_mark_eV": -6.4, "upper_mark_eV": -0.8}}, "states_at_the_fermi_level_per_eV_per_atom": 0.38, "mean_states_per_eV_per_atom_in_ranges_from_the_fermi_level": {"−1.5 to 0 eV": 0.49, "−0.3 to 0 eV": 0.45, "0 to 0.3 eV": 0.53, "0 to 1.5 eV": 0.88}, "shares_at_the_fermi_level_percent": {"Ti 3d": 50, "Rh 4d": 19, "Al 3p": 16, "Fe 3d": 8, "the rest": 7}, "states_at_the_fermi_level_per_eV_per_atom_of_its_element": {"Ti 3d": 0.57, "Fe 3d": 0.28, "Rh 4d": 0.32, "Al 3p": 0.19}}, "structure": {"cell": {"a": 7.157, "c": 2.946}, "sites": [["Ti", "3f", 0.2659, 0, 0], ["Fe", "1b", 0, 0, 0.5], ["Rh", "2c", "1/3", "2/3", 0], ["Al", "3g", 0.6182, 0, 0.5]], "relaxed_in": "r²SCAN", "starting_structure": "a calculated one from the Alexandria database"}, "ground_state": {"method": "r²SCAN", "program": "our DFT code", "energy_above_hull_meV_per_atom": 82, "magnetic_order": "antiferromagnetic", "kind_of_order_is_decided_in_this_method": false}, "notes_on_the_results": {"notes": ["Within 1.5 eV of the Fermi level the density of states, per eV and atom and averaged over about 0.1 eV, is highest (1.19) at +0.50 eV. Within 1.5 eV of the Fermi level it is lowest (0.34) at −0.60 eV.", "The remaining notes are on the crystal's structure and ground state.", "The magnetic order is undecided, since the lowest states are too close to rank with confidence."]}, "run_times": {"this_property": ["Our DFT code, r²SCAN single point with density of states (18 atoms, 180 k-points, 1,188-point k-mesh for the density of states, spin-polarised): 4.4 min on 16 vCPUs (AMD EPYC)."]}}